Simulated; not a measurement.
{"formula": "Li2ZrO3", "space_group": "C2/c", "property": "phonon spectrum", "method": {"name": "harmonic phonons by finite displacements in r²SCAN", "program": "Our DFT code for the forces and phonopy 4.13 for the interpolation, with our own scripts for the force constants and sums", "known_error": "In our tests of r²SCAN, 11 of 136 crystals with a measured structure had an imaginary mode, and in 7 crystals whose lowest mode was at 20i to 73i cm⁻¹, VASP's lay within 9 cm⁻¹ of it."}, "notes": ["The force constants are from frozen waves at 6 distinct wavevectors, on a superlattice that is at least 10 Å across.", "The LO–TO splitting is from Born charges and ε∞ found by perturbation theory in our DFT code with r²SCAN.", "The optical frequencies at Γ are without the shift of the longitudinal modes.", "The zone's boundary is listed only where a wave doubles the cell.", "The dispersion's lines are in the reciprocal axes of the conventional cell, and run from Γ up to the wave that doubles the primitive cell. A point with * is interpolated, which is least sure for the lowest branches, and can make a real mode imaginary. At ζ = 0 the longitudinal modes have their shift for that direction.", "A negative frequency is an imaginary one.", "Wavevectors q are in the reciprocal axes of the conventional cell. After ≡ comes the shortest equivalent one.", "The remaining notes are on the crystal's structure and ground state.", "The gap in r²SCAN is typically 20 to 30% too narrow, by our tests."], "caution": "Some of these results are doubtful; see the notes after them.", "structure": {"cell": {"a": 5.371, "b": 9.034, "c": 5.397, "beta": 112.03}, "sites": [["Li", "4e", 0, 0.2413, 0.25], ["Li", "4e", 0, 0.925, 0.25], ["Zr", "4e", 0, 0.5913, 0.25], ["O", "4c", 0.25, 0.25, 0], ["O", "8f", 0.2309, 0.4243, 0.5127]], "relaxed_in": "r²SCAN", "starting_structure": "a calculated one from the Materials Project"}, "values": {"has_imaginary_modes": true, "most_imaginary_frequency_cm-1": -52, "most_imaginary_at": "q = (1/2, 1/2, 1/2)", "highest_frequency_cm-1": 809, "optical_frequencies_at_gamma_cm-1": [91, 93, 165, 191, 203, 217, 222, 233, 243, 249, 265, 277, 284, 310, 325, 338, 339, 372, 380, 405, 416, 417, 428, 460, 470, 482, 482, 483, 496, 566, 571, 572, 735], "highest_longitudinal_frequency_at_gamma_cm-1": 809, "frequencies_at_zone_boundary_cm-1": {"q = (1/2, 1/2, 1/2)": [-52, 102, 119, 149, 176, 176, 185, 186, 218, 221, 233, 234, 260, 268, 276, 307, 310, 311, 316, 348, 358, 367, 397, 408, 422, 428, 446, 449, 477, 511, 537, 561, 572, 588, 666, 761], "q = (1, 0, 0) ≡ (0, 1, 0)": [12, 83, 121, 147, 151, 197, 201, 204, 211, 215, 219, 241, 255, 264, 265, 282, 309, 340, 345, 348, 357, 379, 387, 396, 420, 440, 453, 458, 464, 523, 539, 549, 567, 571, 674, 798], "q = (0, 0, 1/2)": [50, 50, 149, 149, 182, 182, 196, 196, 223, 223, 246, 246, 267, 267, 295, 295, 324, 324, 337, 337, 399, 399, 403, 403, 419, 419, 461, 461, 469, 469, 517, 517, 576, 576, 755, 755], "q = (1/2, 1/2, 0)": [80, 87, 107, 155, 171, 190, 204, 212, 217, 230, 233, 251, 266, 279, 289, 290, 311, 314, 335, 364, 366, 380, 396, 410, 431, 434, 436, 457, 458, 464, 513, 542, 554, 595, 714, 756], "q = (1, 0, 1/2) ≡ (0, 1, 1/2)": [97, 97, 128, 128, 164, 164, 209, 209, 235, 235, 259, 259, 263, 263, 289, 289, 318, 318, 333, 333, 378, 378, 382, 382, 423, 423, 452, 452, 476, 476, 534, 534, 563, 563, 727, 727]}, "dispersion_cm-1": {"(ζ, 0, 0)": {"ζ = 0": [0, 0, 0, 91, 117, 165, 199, 203, 217, 222, 233, 245, 265, 277, 284, 310, 312, 325, 339, 348, 372, 380, 416, 417, 428, 460, 470, 471, 482, 483, 496, 516, 566, 572, 735, 758], "ζ = 1/2*": [86, 92, 118, 161, 162, 166, 205, 215, 221, 222, 240, 242, 260, 266, 295, 304, 310, 326, 330, 362, 371, 392, 393, 396, 431, 432, 437, 453, 460, 468, 516, 530, 562, 595, 717, 752], "ζ = 1": [12, 83, 121, 147, 151, 197, 201, 204, 211, 215, 219, 241, 255, 264, 265, 282, 309, 340, 345, 348, 357, 379, 387, 396, 420, 440, 453, 458, 464, 523, 539, 549, 567, 571, 674, 798]}, "(0, ζ, 0)": {"ζ = 0": [0, 0, 0, 91, 93, 165, 191, 203, 217, 233, 233, 243, 249, 277, 284, 310, 323, 338, 339, 372, 380, 395, 405, 416, 422, 428, 460, 470, 482, 482, 492, 566, 571, 572, 675, 809], "ζ = 1/2*": [-22, 72, 90, 119, 136, 165, 195, 211, 222, 223, 234, 241, 253, 257, 283, 288, 316, 333, 343, 353, 372, 389, 391, 401, 423, 432, 454, 466, 479, 514, 519, 551, 566, 574, 675, 804], "ζ = 1": [12, 83, 121, 147, 151, 197, 201, 204, 211, 215, 219, 241, 255, 264, 265, 282, 309, 340, 345, 348, 357, 379, 387, 396, 420, 440, 453, 458, 464, 523, 539, 549, 567, 571, 674, 798]}, "(0, 0, ζ)": {"ζ = 0": [0, 0, 0, 91, 98, 165, 203, 205, 217, 222, 233, 248, 265, 277, 284, 310, 325, 333, 339, 372, 380, 383, 416, 417, 425, 460, 461, 470, 482, 483, 496, 527, 566, 572, 735, 768], "ζ = 1/4*": [-15, 54, 115, 126, 138, 181, 195, 201, 213, 216, 230, 251, 261, 280, 285, 309, 322, 329, 349, 352, 380, 394, 402, 417, 430, 436, 448, 469, 471, 481, 513, 522, 568, 579, 742, 765], "ζ = 7/24*": [-17, 58, 122, 135, 157, 182, 194, 204, 212, 213, 230, 252, 260, 281, 284, 309, 322, 328, 348, 348, 385, 394, 400, 417, 429, 431, 447, 468, 470, 479, 514, 521, 569, 580, 744, 764], "ζ = 1/2": [50, 50, 149, 149, 182, 182, 196, 196, 223, 223, 246, 246, 267, 267, 295, 295, 324, 324, 337, 337, 399, 399, 403, 403, 419, 419, 461, 461, 469, 469, 517, 517, 576, 576, 755, 755]}}, "density_of_states": {"bin_width_cm-1": 50, "percent_of_modes": [1, 4, 5, 8, 13, 11, 11, 9, 11, 8, 6, 6, 0, 1, 2, 2, 0], "percent_imaginary": 0.4}, "mean_frequency_cm-1": null, "zero_point_energy_meV_per_atom": null, "vibrational_entropy_J_per_K_mol_atoms": null, "isochoric_heat_capacity_J_per_K_mol_atoms": null}, "ground_state": {"method": "r²SCAN", "program": "our DFT code", "energy_above_hull_meV_per_atom": 0, "magnetic_order": "none"}, "notes_on_the_results": {"notes": ["There are imaginary modes at 1 of the 6 wavevectors that were calculated. The lowest calculated mode is 52i cm⁻¹ at q = (1/2, 1/2, 1/2). It has 43% of its kinetic energy on Li, 32% on Zr and 25% on O. Li moves furthest. So the crystal would distort at 0 K, unless zero-point motion prevents it. Heat can make such a structure stable, which harmonic phonons can't show.", "The sums over the modes don't count as values, since they need every mode to be real. With every imaginary mode, which is 0.4% of all, taken as a real one of the same size, the sums over the zone give a mean frequency of 346 cm⁻¹, a zero-point energy of 64.3 meV per atom, and at 298 K an entropy of 18.8 and a heat capacity of 19.5 J/(K·mol of atoms). The lowest gap in the spectrum runs from 600 to 656 cm⁻¹."]}, "run_times": {"this_property": ["Our DFT code, r²SCAN single point, 25 runs (12 atoms, 128 k-points): 10 to 16 s each on 4 vCPUs (AMD EPYC), summing to 5.8 min.", "Our DFT code, r²SCAN single point, 69 runs (24 atoms, 64 k-points): 7 to 13 s each on 16 vCPUs (AMD EPYC), summing to 11 min.", "Our DFT code, r²SCAN DFPT permittivity and Born charges with their ground state (12 atoms, 84 k-points, further k-points of its own for the field's response): 10 s on 16 vCPUs (AMD EPYC).", "phonopy, phonon spectrum and thermal properties from given force constants (12 atoms): 12 s on 4 vCPUs (Intel Xeon).", "phonopy, phonon density of states from given force constants (12 atoms): 5 s on 4 vCPUs (Intel Xeon).", "phonopy, phonon dispersion from given force constants (12 atoms): 3 s on 4 vCPUs (Intel Xeon).", "Together these used 3.4 vCPU-hours."]}}